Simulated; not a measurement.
{"material": "amorphous SiO₂/largely crystalline HfO₂ with an oxide layer of 75% Th and 25% Mo", "family": "dipole layers between amorphous silica and largely crystalline hafnia", "design": {"dopant": "Mo", "codopant": "Th", "share": 75}, "added_cations_1e14_per_cm2": {"Mo": 1.81, "Th": 5.44}, "method": "Learned potentials made this structure. NEP89 quenched the two films, and PET-MAD relaxed them, and then, with every mass set to 25 u, melted the middle of the stack at 5000 K, held it at 3200 K for 4.5 ps, cooled it to 1400 K in 9 ps and then to 100 K, and relaxed it. r²SCAN at 500 eV (PAW, Γ point, dipole correction) then relaxed it for up to 12 steps, towards 0.12 eV/Å. Atoms tagged 0 stayed where the potentials put them, and those tagged 2 moved as one body. The undoped stacks' and crystalline oxides' values were calculated beforehand in the DFT code, with the same PAW files. A threshold shift is the vacuum step of a blank, which is the same stack with a layer of HfO₂, less this stack's.", "check_against_measurements": "This method missed its check: for six elements, differences between mean shifts were 0.32 V off, where 0.25 was allowed and predicting no change gives 0.44. That supports a large change's direction, and not its size. The other quantities are unchecked. No measured shift was compared for Mo. No measured shift was compared for Th.", "limits": "There is no silicon channel, gate metal or fixed charge, and the layer was put at the interface by hand. The potentials have no explicit long-range electrostatics. PET-MAD's energies favour large dipoles more than r²SCAN's do, so it probably exaggerates differences between layers. The slab's free faces can set its gap. The melt's height is fixed by an assumed volume for each oxide, which the added thickness mostly repeats.", "note": "This is one small glass. Its step scatters from glass to glass by 0.6 to 1.2 V, depending on the layer, so only the mean of many is a prediction. A state's shares are as the DFT code divides it among the atoms, and another division would give other shares.", "zero_of_the_shifts": "The blank only adds HfO₂ to HfO₂, which should shift nothing, yet its vacuum step lies 0.26 ± 0.05 V from that of the stack with no layer, for an unknown cause. So the zero of these shifts is unsure by about that much, and those from the blank were mostly more negative than the measured ones.", "threshold_shift_of_all_cells_V": {"mean": -0.302, "standard_error": 0.068, "cells": 125, "mean_from_the_stack_with_no_layer": -0.033}, "r2SCAN": {"vacuum_step_hafnia_less_silica_eV": -1.643, "slab_gap_eV": 3.408, "highest_filled_state_shares": {"O": 0.94, "Si": 0.02, "Hf": 0.0, "Th": 0.03, "Mo": 0.0}, "lowest_empty_state_shares": {"O": 0.4, "Si": 0.0, "Hf": 0.02, "Th": 0.05, "Mo": 0.54}, "threshold_shift_V": 0.636, "largest_force_left_eV_per_angstrom": 0.066, "dopants": {"Mo": {"effective_coordination_number": 3.9, "oxygen_bond_angstrom": 1.763, "share_of_its_oxygens_on_Si": 0.0, "share_of_its_oxygens_on_Hf": 0.25}, "Th": {"effective_coordination_number": 5.98, "oxygen_bond_angstrom": 2.36, "share_of_its_oxygens_on_Si": 0.26, "share_of_its_oxygens_on_Hf": 0.44}}, "Si_O_Si_bridges": 45, "oxygens_on_one_Si": 6, "O_O_bonds": 0}, "structure_from_the_learned_potentials": {"cell_angstrom": [10.5, 10.5, 30.0], "elements": "O Si O Si O O O O O O Si O Si O O O O Si O Si O O O Si O O Si O O O O Si Si Si O O Si O Si O O O O O O O Si Si Si O Si O Si Si O Si O O O O Si O Si Si O O O O O O Si O O Hf O O Hf Hf Hf Hf O Hf O O Hf O Hf Hf Hf Hf O Hf O O O Hf O O Hf Hf O O O O O O O O O O O Hf Hf O O O O O Hf O Hf Hf O Hf Hf O O O Hf O O O O O O O Hf O O O O O O O O Th O O Mo Th Th O O O O O O O Th O O Th O Mo O O O O Th O", "tags": "01110011101001001010010001100110000011100011000111010000011110111111101121121222211212222111122112211222212212121121222121121112222112111112121111111111111111111111111111", "positions_angstrom": [[3.092, 1.121, 7.564], [0.356, 8.547, 11.587], [5.505, 5.98, 9.414], [5.84, 9.134, 10.804], [2.183, 6.984, 5.772], [3.866, 6.94, 7.813], [1.809, 2.218, 9.578], [10.326, 8.036, 10.131], [2.898, 0.782, 11.502], [9.058, 6.115, 8.482], [2.817, 9.848, 10.73], [5.565, 9.463, 7.405], [1.804, 0.98, 8.529], [10.328, 5.568, 10.584], [3.583, 2.873, 5.75], [0.832, 9.074, 6.411], [9.524, 1.298, 9.9], [8.568, 6.41, 6.971], [1.964, 10.103, 9.37], [7.041, 9.083, 7.967], [3.903, 4.361, 8.047], [10.388, 7.538, 12.774], [1.005, 6.893, 8.084], [4.42, 4.039, 6.532], [9.868, 6.897, 6.082], [5.814, 7.677, 11.517], [6.918, 1.34, 11.688], [9.535, 0.22, 5.403], [8.294, 2.97, 8.032], [0.602, 2.03, 11.906], [4.31, 9.388, 10.35], [8.001, 0.454, 5.936], [0.483, 0.132, 6.138], [3.167, 1.306, 5.958], [6.786, 10.088, 5.198], [8.024, 4.979, 6.349], [3.539, 4.936, 11.743], [7.671, 5.992, 10.956], [8.93, 4.987, 11.277], [7.524, 7.674, 7.213], [7.779, 2.079, 5.757], [0.487, 0.898, 7.584], [6.901, 9.001, 9.565], [1.046, 6.057, 14.8], [7.997, 10.326, 7.465], [5.934, 3.531, 6.739], [3.774, 6.914, 6.169], [8.357, 2.389, 9.53], [2.075, 2.154, 11.19], [1.988, 8.719, 11.56], [7.532, 3.424, 6.681], [5.244, 5.081, 11.802], [3.947, 5.738, 8.92], [5.308, 9.598, 5.808], [4.627, 8.132, 5.457], [0.841, 7.464, 6.56], [4.285, 0.281, 5.391], [6.98, 1.703, 10.079], [0.772, 0.929, 16.486], [10.24, 10.022, 11.795], [9.854, 1.051, 11.489], [4.343, 5.45, 5.704], [10.367, 6.632, 9.313], [6.092, 6.205, 10.893], [8.652, 3.634, 10.476], [3.125, 5.585, 13.126], [2.957, 3.42, 11.655], [3.107, 5.661, 10.308], [8.467, 1.34, 12.294], [1.712, 0.873, 5.326], [10.428, 7.199, 14.372], [6.139, 2.46, 12.506], [3.792, 3.15, 22.796], [8.347, 8.472, 19.374], [4.449, 2.976, 19.116], [8.992, 8.396, 24.75], [3.746, 8.335, 18.525], [10.289, 3.145, 24.378], [2.378, 8.397, 23.277], [5.041, 3.145, 24.38], [6.513, 10.145, 22.988], [8.514, 1.381, 19.59], [2.641, 6.704, 19.37], [9.042, 6.644, 22.792], [0.729, 10.23, 20.738], [8.992, 1.398, 24.75], [10.289, 6.644, 24.378], [10.29, 10.144, 24.379], [7.626, 1.395, 23.274], [3.129, 4.713, 18.94], [4.79, 5.049, 20.415], [5.756, 3.176, 20.773], [7.044, 3.23, 19.176], [9.041, 10.144, 22.793], [3.743, 8.398, 24.754], [8.507, 4.79, 19.496], [1.756, 8.487, 21.251], [3.743, 4.902, 24.754], [2.377, 4.898, 23.278], [5.94, 6.605, 20.882], [7.23, 6.602, 19.263], [0.933, 4.895, 24.8], [3.743, 1.398, 24.753], [8.993, 4.897, 24.751], [1.264, 6.647, 22.989], [10.141, 5.078, 20.641], [9.043, 3.146, 22.792], [6.186, 8.394, 24.798], [4.515, 4.923, 17.425], [6.514, 3.145, 22.989], [4.433, 10.214, 19.023], [5.04, 10.144, 24.379], [3.235, 1.322, 19.427], [1.778, 10.326, 19.063], [6.185, 1.395, 24.801], [8.519, 8.346, 17.412], [1.264, 3.146, 22.991], [1.264, 10.147, 22.99], [7.627, 4.895, 23.275], [4.808, 8.195, 20.447], [2.376, 1.397, 23.279], [1.097, 6.655, 20.7], [2.07, 1.326, 21.153], [7.626, 8.396, 23.275], [5.725, 10.062, 20.713], [7.238, 4.845, 21.208], [1.853, 5.056, 17.321], [3.792, 10.146, 22.795], [5.04, 6.644, 24.378], [6.513, 6.645, 22.988], [3.792, 6.648, 22.794], [9.666, 10.141, 19.318], [9.634, 3.095, 19.194], [0.935, 8.396, 24.802], [9.048, 5.498, 17.726], [4.767, 1.354, 20.904], [0.614, 3.206, 20.71], [4.683, 3.625, 15.07], [2.08, 4.803, 21.102], [0.935, 1.395, 24.802], [10.082, 1.433, 20.976], [6.185, 4.894, 24.8], [7.257, 8.387, 21.197], [7.269, 1.529, 21.169], [8.891, 10.355, 15.207], [3.466, 5.514, 15.325], [6.814, 1.876, 15.105], [8.723, 4.68, 12.849], [8.448, 1.428, 15.68], [5.645, 2.98, 17.043], [0.355, 9.235, 17.167], [6.323, 10.323, 11.786], [10.174, 7.68, 19.713], [5.188, 7.646, 17.443], [7.194, 4.352, 16.19], [3.492, 1.631, 17.138], [0.33, 8.541, 15.148], [5.706, 6.125, 14.808], [10.438, 4.676, 16.189], [2.794, 0.736, 14.502], [8.204, 1.457, 17.458], [7.092, 6.669, 16.569], [9.098, 6.503, 15.079], [2.248, 1.671, 15.788], [2.338, 8.406, 17.148], [1.902, 3.02, 19.178], [1.878, 3.347, 15.266], [9.546, 2.732, 15.157], [6.677, 4.164, 13.815], [7.136, 10.196, 19.335]]}, "structure_after_r2SCAN": {"cell_angstrom": [10.5, 10.5, 30.0], "elements": "O Si O Si O O O O O O Si O Si O O O O Si O Si O O O Si O O Si O O O O Si Si Si O O Si O Si O O O O O O O Si Si Si O Si O Si Si O Si O O O O Si O Si Si O O O O O O Si O O Hf O O Hf Hf Hf Hf O Hf O O Hf O Hf Hf Hf Hf O Hf O O O Hf O O Hf Hf O O O O O O O O O O O Hf Hf O O O O O Hf O Hf Hf O Hf Hf O O O Hf O O O O O O O Hf O O O O O O O O Th O O Mo Th Th O O O O O O O Th O O Th O Mo O O O O Th O", "tags": "01110011101001001010010001100110000011100011000111010000011110111111101121121222211212222111122112211222212212121121222121121112222112111112121111111111111111111111111111", "positions_angstrom": [[3.092, 1.121, 7.564], [0.402, 8.566, 11.502], [5.519, 5.988, 9.39], [5.874, 9.127, 10.803], [2.183, 6.984, 5.772], [3.866, 6.94, 7.813], [1.815, 2.217, 9.577], [10.313, 8.057, 10.073], [2.919, 0.766, 11.465], [9.058, 6.115, 8.482], [2.858, 9.839, 10.686], [5.565, 9.463, 7.405], [1.804, 0.98, 8.529], [10.376, 5.568, 10.541], [3.583, 2.873, 5.75], [0.832, 9.074, 6.411], [9.577, 1.315, 9.889], [8.568, 6.41, 6.971], [1.988, 10.092, 9.339], [7.041, 9.083, 7.967], [3.903, 4.361, 8.047], [10.426, 7.539, 12.66], [1.005, 6.893, 8.084], [4.42, 4.039, 6.532], [9.868, 6.897, 6.082], [5.848, 7.662, 11.505], [6.959, 1.324, 11.68], [9.535, 0.22, 5.403], [8.294, 2.97, 8.032], [0.641, 2.038, 11.917], [4.356, 9.386, 10.323], [8.001, 0.454, 5.936], [0.483, 0.132, 6.138], [3.167, 1.306, 5.958], [6.786, 10.088, 5.198], [8.024, 4.979, 6.349], [3.562, 4.927, 11.712], [7.679, 5.93, 11.022], [9.012, 4.975, 11.263], [7.524, 7.674, 7.213], [7.779, 2.079, 5.757], [0.487, 0.898, 7.584], [6.928, 8.99, 9.563], [1.186, 6.18, 14.701], [7.997, 10.326, 7.465], [5.934, 3.531, 6.739], [3.774, 6.914, 6.169], [8.39, 2.381, 9.523], [2.104, 2.146, 11.184], [2.035, 8.688, 11.488], [7.532, 3.424, 6.681], [5.258, 5.055, 11.738], [3.947, 5.738, 8.92], [5.308, 9.598, 5.808], [4.627, 8.132, 5.457], [0.841, 7.464, 6.56], [4.285, 0.281, 5.391], [7.032, 1.667, 10.068], [1.13, 1.12, 16.204], [10.315, 10.038, 11.753], [9.902, 1.061, 11.473], [4.343, 5.45, 5.704], [10.372, 6.639, 9.289], [6.112, 6.195, 10.866], [8.676, 3.63, 10.472], [3.194, 5.64, 13.07], [2.991, 3.411, 11.653], [3.103, 5.659, 10.296], [8.512, 1.314, 12.288], [1.712, 0.873, 5.326], [10.568, 7.305, 14.258], [6.208, 2.482, 12.463], [4.015, 3.364, 22.615], [8.566, 8.684, 19.197], [4.664, 3.177, 18.988], [9.216, 8.61, 24.569], [3.938, 8.54, 18.331], [10.513, 3.359, 24.197], [2.601, 8.612, 23.096], [5.265, 3.36, 24.199], [6.736, 10.36, 22.807], [8.742, 1.591, 19.432], [2.866, 6.899, 19.188], [9.265, 6.858, 22.612], [0.949, 10.428, 20.538], [9.216, 1.612, 24.569], [10.512, 6.859, 24.197], [10.514, 10.358, 24.198], [7.85, 1.609, 23.094], [3.346, 4.906, 18.788], [5.021, 5.253, 20.266], [5.974, 3.376, 20.616], [7.261, 3.446, 19.01], [9.265, 10.358, 22.612], [3.967, 8.612, 24.573], [8.732, 5.0, 19.343], [2.009, 8.704, 21.065], [3.966, 5.116, 24.573], [2.6, 5.112, 23.098], [6.165, 6.811, 20.698], [7.439, 6.804, 19.08], [1.157, 5.11, 24.62], [3.966, 1.613, 24.572], [9.216, 5.111, 24.57], [1.488, 6.861, 22.808], [10.381, 5.299, 20.46], [9.266, 3.36, 22.611], [6.409, 8.609, 24.617], [4.765, 5.11, 17.302], [6.738, 3.359, 22.808], [4.64, 10.409, 18.852], [5.264, 10.359, 24.198], [3.448, 1.521, 19.261], [1.971, 10.56, 18.864], [6.408, 1.609, 24.62], [8.734, 8.526, 17.251], [1.487, 3.36, 22.81], [1.487, 10.362, 22.809], [7.851, 5.109, 23.094], [5.027, 8.384, 20.251], [2.6, 1.611, 23.098], [1.334, 6.878, 20.518], [2.295, 1.521, 20.984], [7.85, 8.61, 23.094], [5.932, 10.255, 20.521], [7.47, 5.062, 21.043], [2.071, 5.225, 17.171], [4.015, 10.361, 22.614], [5.264, 6.859, 24.198], [6.736, 6.859, 22.807], [4.016, 6.862, 22.613], [9.868, 10.352, 19.134], [9.853, 3.309, 19.038], [1.158, 8.61, 24.621], [9.269, 5.687, 17.58], [4.996, 1.545, 20.743], [0.838, 3.416, 20.539], [4.863, 3.757, 14.995], [2.308, 5.013, 20.928], [1.158, 1.609, 24.621], [10.311, 1.637, 20.799], [6.408, 5.108, 24.619], [7.47, 8.602, 21.019], [7.502, 1.753, 21.002], [9.171, 10.471, 15.206], [3.638, 5.707, 15.246], [6.985, 1.939, 14.997], [8.919, 4.678, 12.836], [8.646, 1.569, 15.532], [5.886, 3.143, 16.931], [0.532, 9.482, 16.919], [6.356, 10.308, 11.796], [10.396, 7.923, 19.582], [5.364, 7.858, 17.246], [7.429, 4.483, 15.998], [3.762, 1.842, 17.002], [0.54, 8.667, 14.944], [5.886, 6.262, 14.681], [10.602, 4.784, 16.054], [3.221, 1.023, 14.284], [8.445, 1.712, 17.307], [7.282, 6.839, 16.409], [9.245, 6.654, 14.988], [2.604, 1.912, 15.571], [2.507, 8.58, 16.983], [2.115, 3.214, 19.018], [2.089, 3.562, 15.092], [9.751, 2.84, 14.986], [6.786, 4.251, 13.676], [7.347, 10.418, 19.152]]}, "run_times": ["melt and quench of 2 cells with the learned potential PET-MAD, 64 runs (170 atoms): 2,316 to 6,025 s each on 4 vCPUs (AMD EPYC, Intel Xeon).", "r²SCAN relaxation, 127 runs (170 atoms): 137 to 1,621 s each on 16 vCPUs (AMD EPYC, Intel Xeon).", "HSE06 single point, 4 runs (170 atoms): 528 to 2,302 s each on 16 vCPUs (AMD EPYC, Intel Xeon)."]}